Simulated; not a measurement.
{"formula": "InGaAs2", "space_group": "P-4m2", "property": "point defect", "of": {"defect": "As on Ga's site"}, "method": {"name": "r²SCAN+rVV10 supercell at one k-point, searched from several starting structures in PBEsol, corrected for its size, and set against HSE06's band edges", "program": "VASP 6.6.1, with our DFT code for the band edges and the permittivity, and pydefect 0.10.1 for the correction", "known_error": "This sort of defect wasn't checked systematically, but donors' levels deeper than 0.1 eV were 0.4 eV from measured ones on average, and anion vacancies' 0.6 eV; formation energies were 0.5 eV off for Schottky and Frenkel pairs, nearly all in halides, and a like calculation of neutral oxygen vacancies was 0.8 eV off."}, "caution": "Some of these results are doubtful; see the notes after them.", "structure": {"cell": {"a": 4.136, "c": 5.898}, "sites": [["In", "1a", 0, 0, 0], ["Ga", "1c", 0.5, 0.5, 0.5], ["As", "2g", 0, 0.5, 0.2702]], "relaxed_in": "r²SCAN+rVV10", "starting_structure": "a calculated one from the Materials Project"}, "values": {"host_band_gap_eV": 0.7, "stable_charges": [2, 1, 0], "transition_levels": [{"charges": "+2/+1", "above_valence_band_eV": 0.1, "below_conduction_band_eV": 0.6}, {"charges": "+1/0", "above_valence_band_eV": 0.46, "below_conduction_band_eV": 0.24}], "formation_energy_with_fermi_level_at_valence_band_top_eV": {"+2": 0.71, "+1": 0.81, "0": 1.27, "-1": 2.65}, "formation_energy_with_fermi_level_in_mid_gap_eV": 1.16, "growth_for_these_energies": {"favours_the_defect": "most", "chemical_potentials_from_elements_at_0_K_eV": {"As": 0.0, "Ga": -0.88}, "in_equilibrium_with": ["the phases into which the crystal would decompose, in its place", "elemental As", "solid InAs from the Materials Project"]}, "opposite_growth": {"chemical_potentials_from_elements_at_0_K_eV": {"As": -0.72, "Ga": -0.16}, "in_equilibrium_with": ["the phases into which the crystal would decompose, in its place", "elemental In", "solid GaAs from the Materials Project"], "adds_to_formation_energy_eV": 1.44}, "unpaired_electrons": {"+2": 0, "+1": 1, "0": 0}, "capture_of_a_carrier": {"charge_before": 0, "captures": "hole", "zero_phonon_line_eV": 0.46, "relaxation_energy_eV": 0.12, "mean_phonon_energy_meV": 20, "huang_rhys_factor": 6.0, "classical_barrier_to_nonradiative_capture_eV": 0.24, "emission_peak_if_radiative_eV": 0.34, "emission_width_at_300_K_eV": 0.19}}, "ground_state": {"method": "r²SCAN+rVV10", "program": "our DFT code", "energy_above_hull_meV_per_atom": 23, "magnetic_order": "none"}, "notes_on_the_results": {"notes": ["Charges from +2 to −2 were calculated, in a supercell of 48 atoms whose images lie 11.0 Å apart. There, at one mean-value k-point, away from Γ, VASP relaxed 15 defect structures with PBEsol, and then, with r²SCAN+rVV10, the best at each charge that the defect held. A relaxation stops, often at its first step in the second functional, once it is predicted to gain under 4 meV more in the first or 8 meV in the second, and that gain is counted. One that runs out of steps may have up to 50 meV left. The size correction (after Kumagai and Oba) uses a static permittivity of 14.7 to 15.3 by axis. Across a direct gap of only 0.37 eV that permittivity may be too large, and so the correction too small.", "Aligned by the mean electrostatic potential, HSE06's valence-band top lies 0.15 eV below r²SCAN+rVV10's, and its conduction-band bottom 0.21 eV above r²SCAN+rVV10's, whose gap is 0.34 eV with the supercell's settings. Unless it is said below, a deep level stays put while those edges move, so its depth changes by that edge's shift.", "At a charge of +2, it has 4 As at 2.49 Å, where Ga had 4 As at 2.47 Å. At a charge of +1, with one unpaired electron and 72% of the atoms' spin on five As, it has 4 As at 2.54 Å, where Ga had 4 As at 2.47 Å. At a charge of 0, it has 4 As at 2.54 to 2.60 Å, where Ga had 4 As at 2.47 Å.", "These energies put the crystal 23 meV per atom above its competing phases of other formulas, which is within the functional's error, so it is taken as level with them, which narrows the chemical potentials' range or fixes them.", "At a charge of 0 the defect can capture a hole from the valence-band top, which frees 0.46 eV. The atoms then move, by 2.8 amu^½ Å in mass-weighted distance, and give 0.12 eV to phonons, so the emission peaks at 0.34 eV. Of that relaxation, 0.02 eV is the correction for the cell's size, mostly for the ions' polarisation beyond it. The motion and its forces are only those within the cell. By the forces that set off that motion, the phonons' mean energy is 20 meV, and so the Huang–Rhys factor is 6.0. That makes the band 0.12 eV wide at half its height in the cold, and 0.19 eV at 300 K. The two states' parabolas cross 0.24 eV up, which is the classical barrier to capture without light. Any error in HSE06's gap passes into these energies. Stiff modes rule the phonons' mean energy, so the Huang–Rhys factor is a lower bound. In our tests in GaN, this method's emission peaks were 0.15 to 0.9 eV too low.", "That near the valence-band top, and at so high a charge, (+2/+1) may not lie in the gap at all, given the error of the correction for the cell's size.", "With the Fermi level at the valence-band top, the formation energy is 4.18 eV at a charge of −2. By these runs that charge is never stable, and in a larger cell the defect may not keep it.", "The level (+2/+1) lies inside r²SCAN's own valence band, and would leave the gap if it moved with that edge to HSE06's. Only the nearest neighbours are listed, so longer bonds may be left out.", "The remaining notes are on the crystal's structure and ground state.", "Another structure of this formula, one from Alexandria in space group I-42d, lies 15 meV per atom below the crystal.", "In r²SCAN+rVV10, a gap as narrow as this crystal's is often half the real one, or less."]}, "run_times": {"this_property": ["Our DFT code, r²SCAN single point, 2 runs (4 atoms): 5 s (96 k-points) and 10 s (392 k-points) on 4 vCPUs (AMD EPYC).", "Our DFT code, r²SCAN single point with band energies, 4 runs (4 atoms): from 6 s (216 k-points, bands at 3 k-points) to 14 s (216 k-points, bands at 138 k-points) on 4 vCPUs (AMD EPYC), summing to 34 s.", "Our DFT code, HSE06 single point with band energies (4 atoms, 245 k-points, bands at 1 k-point): 33 s on 16 vCPUs (AMD EPYC).", "Our DFT code, r²SCAN DFPT Γ-point phonons, permittivity and Born charges with their ground state (4 atoms, 392 k-points, further k-points of its own for the field's response): 38 s on 16 vCPUs (AMD EPYC).", "pydefect, finite-size charge corrections, 17 runs: 1 to 3 s each on 4 vCPUs (AMD EPYC), summing to 44 s.", "Its runs, timed or not, include those on the perfect crystal, and any on an element, but not those behind its hull of competing phases."]}}